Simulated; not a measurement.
{"formula": "BaTa2V2O11", "space_group": "R-3m", "property": "point defect", "of": {"defect": "O vacancy", "site": ["O", "9d", 0.5, 0, 0.5]}, "method": {"name": "DD-RSH-CAM supercell at one k-point, with the atoms held where r²SCAN left them after a search in PBEsol, and corrected for its size", "program": "Our DFT code for the hybrid's energies, with VASP 6.6.1 for the search and the defect's orbitals, our DFT code for the band gap and the permittivities, and pydefect 0.10.1 for the correction", "known_error": "Seven anion vacancies' levels were 0.2 eV from measured ones on average. Those checks against measurement, and any on this hybrid's levels in the notes, took its energies from VASP, and weren't repeated with our DFT code's, which are used here."}, "notes": ["The remaining notes are on the crystal's structure and ground state.", "In our tests on thirteen oxides of pentavalent V, the gap in r²SCAN was from 13% narrower than the measured one to 30% wider, and more often wider.", "With spin–orbit coupling a gap in r²SCAN is usually too narrow, so it needn't be nearer the real one than the gap without."], "caution": "Some of these results are doubtful; see the notes after them.", "structure": {"cell": {"a": 5.552, "c": 28.278}, "sites": [["Ba", "3a", 0, 0, 0], ["Ta", "6c", 0, 0, 0.1307], ["V", "6c", 0, 0, 0.3984], ["O", "6c", 0, 0, 0.3404], ["O", "9d", 0.5, 0, 0.5], ["O", "18h", 0.1614, 0.8386, 0.0832]], "relaxed_in": "r²SCAN", "starting_structure": "a calculated one, made by putting other elements into a structure from the Materials Project or the Crystallography Open Database and relaxing it with the learned potential PET-OMat"}, "values": {"host_band_gap_eV": 5.69, "stable_charges": [2, 1, 0], "further_charges_may_be_stable": true, "transition_levels": [{"charges": "+2/+1", "above_valence_band_eV": 4.0, "below_conduction_band_eV": 1.7}, {"charges": "+1/0", "above_valence_band_eV": null, "below_conduction_band_eV": null}]}, "ground_state": {"method": "r²SCAN", "program": "our DFT code", "energy_above_hull_meV_per_atom": 0, "magnetic_order": "none"}, "notes_on_the_results": {"notes": ["By its imaginary polar vibration the perfect crystal would distort at 0 K, and these numbers are for the undistorted form.", "Charges from +2 to 0 were calculated, in a supercell of 48 atoms whose images lie 9.6 Å apart. There, at one mean-value k-point, away from Γ, VASP relaxed seven defect structures with PBEsol, and then, with r²SCAN, the best at each charge that the defect held. A relaxation stops, often at its first step in the second functional, once it is predicted to gain under 4 meV more in the first or 8 meV in the second, and that gain is counted. One that runs out of steps may have up to 50 meV left. The size correction (after Kumagai and Oba) uses a static permittivity taken as 12 to 51 by axis. In our DFT code's perturbation theory with r²SCAN a polar vibration is imaginary, at 36i cm⁻¹, so the crystal has no static permittivity of its own, and that vibration is taken as real and very soft. Of the two sites on which it settled, it is on the one that is lowest at a charge of +2, by 1.44 eV in PBEsol. Its other charges were started only there, and on another site its levels may differ.", "VASP then ran DD-RSH-CAM on two of the defect's structures and on the perfect cell, with the atoms held. Those are the states that were stable in r²SCAN or might become so, and the hybrid hasn't tested any other charge. The valence-band top is the perfect cell's highest level, moved by r²SCAN's step from its k-point to the true top, and the gap of 5.7 eV is DD-RSH-CAM's by our DFT code. These values leave out spin–orbit coupling, which narrows the ground state's gap by 0.10 eV. DD-RSH-CAM's share of exact exchange falls from 100% at short range to 24% at long range, which is the inverse of the crystal's electronic permittivity, and is half way between at 0.4 Å. Where a band edge is made of d levels whose shell isn't full, DD-RSH-CAM's gap can be far too wide: by 1 to 3 eV in the monoxides from MnO to NiO (Liu et al., 2020, J. Phys.: Condens. Matter 32, 015502). In our tests it is 0.7 eV too wide in TiO₂, whose shell is empty, and in LiCoO₂, whose cobalt has no moment, it is 6.5 eV where HSE06 gives 4.2. Our DFT code then ran each of VASP's DD-RSH-CAM supercells again, with its own PAW files, starting from VASP's spins, and sought no other spin. The hybrid's energies and forces, the potentials for its size corrections and the perfect cell's levels are all our DFT code's. VASP's runs give only the shapes and heights of the defect's orbitals, which decide whether a state counts, and the atoms' shares of the spin.", "As the Fermi level rises through the gap, the defect's charge goes from +2 to +1, then 0. (+2/+1) lies 4.00 eV above the valence-band top and 1.70 eV below the conduction-band bottom. (+1/0) isn't settled: at a charge of 0, a further electron may well be held like the one before it, but this method can't show by how much. It isn't known whether the defect can turn negative.", "Counting from the valence-band top, the study from r²SCAN's energies, in HSE06's gap of 4.1 eV, has (+2/+1) at 3.23 eV; (+1/0) not settled. That puts (+2/+1) 0.86 eV below HSE06's conduction-band bottom. That study's energy at a charge of +1 isn't plain r²SCAN's, whose self-interaction tends to spread a carrier. The trapped electron's energy is taken from its orbital, as calculated in the same structure without that carrier.", "At a charge of +2, its 2 nearest Ta (at first 1.90 Å away) move about 0.4 Å outwards. At a charge of +1, with one unpaired electron and 88% of the atoms' spin on one V, its 2 nearest Ta (at first 1.90 Å away) move about 0.4 Å outwards.", "At a charge of +1, DD-RSH-CAM leaves a force of 2.1 eV/Å, net of any in the perfect cell, on an atom, so that state might gain up to some tenths of an eV by relaxing. With self-interaction taken out, the study in r²SCAN traps an electron 0.86 eV from the conduction-band bottom, at a charge of +1. Methods can differ by half an eV or more on such a carrier, even on one structure.", "It didn't settle on every site, so a lower one may have been missed."]}, "run_times": {"this_property": ["Our DFT code, r²SCAN DFPT permittivity and Born charges with their ground state (16 atoms, 32 k-points, further k-points of its own for the field's response): 16 s on 16 vCPUs (AMD EPYC).", "Our DFT code, RPA@r²SCAN dielectric matrix at one q-point with its ground state (16 atoms, 4 k-points, 1,050 empty bands, 150 eV screening cutoff): 21 s on 16 vCPUs (Intel Xeon).", "Our DFT code, DD-RSH-CAM single point (16 atoms, 25 k-points): 23 s on 16 vCPUs (Intel Xeon).", "Our DFT code, DD-RSH-CAM's screened stand-in single point with band energies (16 atoms, 25 k-points, bands at 2 k-points): 70 s on 16 vCPUs (Intel Xeon).", "Our DFT code, r²SCAN single point (16 atoms, 32 k-points): 7 s on 4 vCPUs (Intel Xeon).", "Our DFT code, HSE06 single point with band energies (16 atoms, 25 k-points, bands at 2 k-points): 37 s on 16 vCPUs (Intel Xeon).", "Our DFT code, r²SCAN single point with band energies (16 atoms, 81 k-points, bands at 4 k-points): 8 s on 4 vCPUs (Intel Xeon).", "Our DFT code, r²SCAN DFPT Γ-point phonons, permittivity and Born charges with their ground state (16 atoms, 32 k-points, further k-points of its own for the field's response): 28 s on 16 vCPUs (AMD EPYC).", "Our DFT code, r²SCAN DFPT Γ-point phonons with their ground state (16 atoms, 196 k-points): 60 s on 16 vCPUs (AMD EPYC).", "pydefect, finite-size charge corrections, 13 runs: 2 to 5 s each on 4 vCPUs (AMD EPYC), summing to 34 s.", "Our DFT code, DD-RSH-CAM single point of a supercell, 3 runs (1 k-point): from 4.2 min (48 atoms) to 24 min (47 atoms, spin-polarised) on 4 vCPUs (Intel Xeon), summing to 35 min.", "Its runs, timed or not, include those on the perfect crystal, and the semilocal search for the defect's structures."]}}